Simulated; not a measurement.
{"formula": "Ba2AgN", "space_group": "R3m", "property": "electric field gradients and quadrupole couplings", "method": {"name": "r²SCAN+rVV10", "program": "dft", "known_error": "In our tests on 74 crystals, 83 quadrupole couplings of various elements lay typically 10% from the measured ones, and within 25% four times in five, though small ones can be far off."}, "notes": ["The gradients are for atoms at rest. Vzz is the tensor's principal value of largest size. A coupling is the size of eQVzz/h, for the isotope's tabulated quadrupole moment Q (Stone, IAEA, INDC(NDS)-0833, 2021). A site's number counts its element's sites in the structure's order."], "caution": "The crystal's structure or ground state is in some doubt; see the notes after the results.", "structure": {"cell": {"a": 3.997, "c": 24.485}, "sites": [["Ba", "3a", 0, 0, 0], ["Ba", "3a", 0, 0, 0.2113], ["Ag", "3a", 0, 0, 0.4394], ["N", "3a", 0, 0, 0.606]], "relaxed_in": "r²SCAN+rVV10", "starting_structure": "a calculated one from the Alexandria database"}, "values": {"sites": {"Ba1": {"Vzz_1e21_V_per_m2": -2.87, "asymmetry": 0.0, "isotope": "137Ba", "quadrupole_coupling_size_MHz": 16.4, "highest_NQR_line_MHz": 8.2}, "Ba2": {"Vzz_1e21_V_per_m2": -5.09, "asymmetry": 0.0, "isotope": "137Ba", "quadrupole_coupling_size_MHz": 29.1, "highest_NQR_line_MHz": 14.5}, "Ag": {"Vzz_1e21_V_per_m2": 5.61, "asymmetry": 0.0}, "N": {"Vzz_1e21_V_per_m2": 0.48, "asymmetry": 0.0, "Vzz_axis": "along c", "isotope": "14N", "quadrupole_coupling_size_MHz": 0.236, "highest_NQR_line_MHz": 0.177}}}, "ground_state": {"method": "r²SCAN+rVV10", "program": "dft", "energy_above_hull_meV_per_atom": 82, "magnetic_order": "none"}, "notes_on_the_results": {"notes": ["By Löwdin's projections, N's p orbital along the axis of Vzz holds 1.36 electrons, and the two across it 1.37 each on average. These counts move charge from anions to cations, so they compare only between sites with like neighbours, and to about 0.03 electron. In our tests an imbalance of under 0.2 electron followed the gradient poorly.", "The remaining notes are on the crystal's structure and ground state.", "At its size, the gap in r²SCAN+rVV10 is typically 20 to 40% too narrow, by our tests, and can be under half the real one."]}, "run_times": {"this_property": ["r²SCAN+rVV10 single point with electric field gradients (4 atoms, 392 k-points): 15 s on 4 vCPUs (AMD EPYC).", "r²SCAN+rVV10 single point (4 atoms, 392 k-points): 17 s on 4 vCPUs (AMD EPYC).", "Together these used 2.1 vCPU-minutes."]}}